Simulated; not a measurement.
{"fragment": "H2", "formula": "H2", "covered_by": "cod*, 3 in the cell, or 1.9 a nm²", "abbreviations": {"cod": "1,5-cyclooctadiene, C8H12"}, "face": "Ru(0001)", "about": "Part of a network of reactions for the thermal atomic layer deposition of Ru on itself. The slab was cut from the crystal at rev-vdW-DF2's lattice (a = 2.711, c = 4.276 Å), and is 6.4 Å thick, with its lowest 50% of atoms held. In rev-vdW-DF2's tests of this slab with Cl, CO and an adatom, a finer k-mesh than the energies' moved an energy of adsorption by up to 0.01 eV (0.5%), a wider cell (where the site was the same) by 0.01 eV (0.6%), and more held layers by 0.07 eV (3.3%), where the percentages are of those energies' mean size.", "method": "Plane-wave PAW DFT in our DFT code. rev-vdW-DF2 made the structures and vibrations, from starts that learned potentials proposed, and r²SCAN+rVV10, optB88-vdW and RPBE are single points on those structures. optB88-vdW is close kin to rev-vdW-DF2, so their agreement shows little. RPBE has no dispersion, so it binds large fragments too weakly, to the slab and to each other. A star marks what is adsorbed. Energies are electronic, with no zero-point energy unless they say so. PET-MAD ran with D3 dispersion. The slab is Ru100, with its lowest 50 atoms held, in a cell of 1.59 nm² by 25 Å, with a dipole correction. Its k-mesh is 2×2 shifted for structures and 3×3 shifted for energies, which are extrapolated from a Gaussian smearing of 0.2 eV. Each energy had a search for lower electronic states. rev-vdW-DF2's also tested for a magnet, and the other methods have spin only where it found one. In a bond or a structure the slab's atoms are marked (s) and the layer's (l), and z is from the slab's highest atom under the layer alone. Atoms count as bonded within 1.22 times the sum of their covalent radii plus 0.1 Å, and hollows of different stacking aren't told apart. Wavenumbers are with the slab held still, so by the reduced mass the stretch of a bond to one of its atoms is too low, by up to about half where that atom is much the lighter. The layer is held still too, so the stretch of a heavy atom's bond to one of its light atoms can be several times too low. The layer's copies are spectators, and whatever the equation names is added to them. Every structure has that same count, which stay whole on the slab but are arranged anew, and its energy is taken against the layer alone, as its own search arranged it, which needn't be the lowest way. What is added can squeeze the spectators into the rest of a small cell, which can cost more than on a wide face at this coverage. Only a metal atom that is added, bare or in a complex, may bond to spectators, and not if one of its ligands is their like. Any other bond to one counts as another species, and so as another step. Whether such a layer would form, or last at a process's temperature, isn't tested here.", "the_layer_alone_in_rev-vdW-DF2": {"copies_by_their_bonds": {"C to 2 Ru (×4); H to 1 Ru (×4)": 1, "C to 1 Ru (×4); H to 1 Ru (×2)": 1, "C to 1 Ru (×4); H to 1 Ru": 1}}, "known_errors": ["Against 9 binding energies of H, O and small molecules on Ru, Rh and Ir, derived from measurements, the mean absolute error was 0.33 eV (29% of the mean size) in rev-vdW-DF2, 0.49 (43%) in r²SCAN+rVV10, 0.33 (29%) in optB88-vdW and 0.29 (25%) in RPBE. In rev-vdW-DF2, all of them were too strong. RPBE's error is mostly that of NH₃ and two alkanes, which it binds too weakly or not at all. In rev-vdW-DF2, 7 differences between them of over 0.2 eV (0.61 on average) were 25% off, and 100% had the right sign. So rev-vdW-DF2 missed our pass mark (0.2 eV and 25%, with differences under 50% off and 85% right in sign). Trends between faces are barely tested. No measured case had a halogen, a precursor or a large ligand, or was on Mo or a compound.", "That check is of clean faces. Among spectators only two values were checked, water's binding among O on Ru and CO's barrier to burning among O on Rh (with 0.44 of a layer, against the measured 0.5), and the mean absolute error was 0.18 eV (20% of the mean size) in rev-vdW-DF2, 0.33 (37%) in r²SCAN+rVV10, 0.18 (21%) in optB88-vdW and 0.27 (30%) in RPBE. These are too few for a pass.", "A lower arrangement may exist. A fragment that is no step's reactant has seldom had such a start.", "Of 161 random states and tops on covered faces, a search twice as long from another seed found one lower by over 0.1 eV for 29 (18%), by 1.12 eV at most, and only a higher one for 25. It found one for 1 of the 2 that had none.", "In 14 random cases with no spin in the narrower cells, VASP's r²SCAN+rVV10 gave the saddles' heights over their two ends within 0.008 eV of this program's on average (1.0% of their mean size), and 0.04 eV at worst."], "search": "The learned potential PET-MAD relaxed 56 starts, and then 32 changes to the lowest. The starts brought the free molecule down onto the layer or into a hole in it, or took its poses from the clean face, so a lower form may lie behind a barrier. Another learned potential relaxed the lowest again. DFT relaxed 4 of the proposed structures.", "reaction": "H2(g) → H2*", "its_energy_eV": {"covered": {"rev-vdW-DF2": -0.04, "r²SCAN+rVV10": 0.01, "optB88-vdW": 0.09, "RPBE": 0.01, "range": "0.13 eV, of values near zero (0.13 eV without RPBE)", "signs": "differ"}, "clean": {"rev-vdW-DF2": -0.52, "r²SCAN+rVV10": -0.69, "optB88-vdW": -0.44, "RPBE": -0.28}}, "entrance": "PET-MAD pressed the molecule through the layer onto the slab and lifted it off in several ways, and DFT relaxed only the highest point of the lowest one or two, with the height of its centre held and springs that keep its bonds from stretching far, which can raise it. A point whose layer then moved by over 0.8 Å is passed over, so the easiest way in may be lower. It lay 6.0 Å from the slab, and at 0.01 eV against the free molecule in rev-vdW-DF2. So no clear barrier over the gas was seen, but the potential may hide one further in.", "in_rev-vdW-DF2": {"bonded": "it lies clear of the slab", "bonded_on_the_clean_face": "H to 1 Ru (×2)", "bonds_to_the_slab_Å": "none, and the nearest contact is 3.33 Å", "own_bonds_Å": {"H1–H2": 0.76}, "bader_charge_e": -0.02, "bader_charges_e": {"H1": 0.01, "H2": -0.03}, "work_function_eV": {"the_layer_alone": 3.24, "with_it": 3.21}, "wavenumbers_cm-1": "86 102 133 266 283 4200", "to_the_nearest_spectators_Å": ["H1–H(l) 2.81", "H1–H(l) 2.82", "H1–H(l) 3.01"], "structure_Å": "H1 0.00 0.00 2.80; H2 -0.02 0.01 3.56; H(l) 0.42 -2.68 2.07; H(l) 0.40 2.70 2.10; H(l) -2.81 0.82 2.08"}, "notes": ["Some of the clean face's values are from a cell of another width.", "H2* is bound differently on the clean face (H to 1 Ru (×2)), so the two faces' values are of unlike states."], "doubts": ["Some of these results are doubtful; see the notes after them."], "notes_on_the_results": {"doubts": ["In rev-vdW-DF2 3 of 4 starts of H2* didn't stay as they were. The lowest of those became 2 H*, 0.89 eV below the given state, which may be short-lived.", "On PET-MAD 9 of 40 starts of H2* on the clean face broke up, so it may split as it lands. Its state is only the lowest that stayed whole."]}, "run_times": ["a search for a fragment's layers with the learned potential PET-MAD (260 atoms): 7,534 s on 16 vCPUs (AMD EPYC).", "anneals by molecular dynamics, and relaxations with a learned potential, and not DFT (160 atoms): 138 s on one shared H100.", "relaxations with a learned potential, and not DFT, 2 runs (160 to 162 atoms): 2 s each on one shared H100.", "rev-vdW-DF2 relaxation of a slab in our DFT code, 9 runs (160 to 162 atoms): 94 to 682 s each on 16 vCPUs (AMD EPYC, Intel Xeon).", "rev-vdW-DF2 single point on a slab in our DFT code, with a search for lower electronic states, 4 runs (160 to 162 atoms): 218 to 2,212 s each on 16 vCPUs (AMD EPYC, Intel Xeon).", "a search for a fragment's poses with the learned potential PET-MAD (102 atoms): 235 s on 16 vCPUs (AMD EPYC).", "a search for a fragment's poses among spectators with the learned potential PET-MAD (162 atoms): 1,259 s on 16 vCPUs (Intel Xeon).", "r²SCAN+rVV10 single point on a slab in our DFT code, with a search for lower electronic states, 3 runs (160 to 162 atoms): 533 to 1,207 s each on 16 vCPUs (AMD EPYC, Intel Xeon).", "optB88-vdW single point on a slab in our DFT code, with a search for lower electronic states, 3 runs (160 to 162 atoms): 141 to 144 s each on 16 vCPUs (AMD EPYC).", "RPBE single point on a slab in our DFT code, with a search for lower electronic states, 3 runs (160 to 162 atoms): 121 to 221 s each on 16 vCPUs (AMD EPYC, Intel Xeon).", "rev-vdW-DF2 force constants of an adsorbate by finite differences in our DFT code (162 atoms): 458 s on 16 vCPUs (AMD EPYC).", "rev-vdW-DF2 relaxation with a molecule's height held in our DFT code, with the learned potential PET-MAD choosing the steps, 2 runs (162 atoms): 176 to 261 s each on 16 vCPUs (AMD EPYC, Intel Xeon)."]}